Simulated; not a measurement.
{"formula": "Au5Zn", "space_group": "Cmmm", "property": "relaxed structure and formation energy", "method": {"name": "r²SCAN", "program": "dft", "known_error": "On alloys and other crystals with few anions or none in our tests, it missed measured formation enthalpies by 0.05 eV per atom and volumes by 1.5% on average. Its competing phases and elements may have used any of our builds. Put on one zero, their energies agreed within 0.13 meV per atom in nine of ten, but about one magnetic run in fifty ended in another state."}, "notes": ["A learned potential took the relaxation's first steps, and DFT finished it. No distortion of lower symmetry was looked for, except any that an order of spins or orbitals brings, so the crystal may be unstable against one.", "The values with spin–orbit coupling rest on a further run, with no atom moved. All the others leave it out.", "The hull is built from a list of measured and predicted phases of these elements, in the same method. Most of those were relaxed by a learned potential and then loosely by DFT, which in a few left the potential's cell as it was.", "In our tests the cohesive energies of 22 transition metals missed by 0.4 eV per atom on average, and a compound carries its elements' errors in proportion.", "The states at the Fermi level are averaged over about 0.1 eV.", "A label such as Au1 counts that element's sites, in the structure's order.", "The formation energy is relative to fcc Au and hcp Zn."], "structure": {"cell": {"a": 3.938, "b": 12.327, "c": 4.197}, "sites": [["Au", "2a", 0, 0, 0], ["Au", "4i", 0, 0.3338, 0], ["Au", "4j", 0, 0.158, 0.5], ["Zn", "2c", 0.5, 0, 0.5]], "relaxed_in": "r²SCAN", "before_relaxation": {"source": "a calculated one from the Alexandria database", "space_group": "Cmmm", "cell": {"a": 3.99, "b": 12.362, "c": 4.267}, "sites": [["Au", "2a", 0, 0, 0], ["Au", "4i", 0, 0.3339, 0], ["Au", "4j", 0, 0.1591, 0.5], ["Zn", "2c", 0.5, 0, 0.5]]}}, "values": {"formation_energy_eV_per_atom": -0.089, "energy_above_hull_meV_per_atom": 10, "cohesive_energy_eV_per_atom": 3.19, "band_gap_eV": 0.0, "states_at_fermi_level_per_eV_per_atom": 0.3, "unenhanced_sommerfeld_coefficient_mJ_per_K2_per_mol_of_atoms": 0.7, "density_g_per_cm3": 17.12, "volume_Å3_per_atom": 16.98, "magnetic_order": "none", "formation_energy_with_spin_orbit_eV_per_atom": -0.094, "band_gap_with_spin_orbit_eV": 0.0, "states_at_fermi_level_with_spin_orbit_per_eV_per_atom": 0.31, "dimensions_of_bonding": 3, "is_polar": false, "nearest_neighbours_Å": {"Au–Zn": 2.77, "Au–Au": 2.84}, "neighbours": {"Au1": "8 Au (4 at 2.84 and 4 at 2.86 Å) and 4 Zn at 2.88 Å [cuboctahedron]", "Au2": "10 Au at 2.84 to 3.02 Å and 2 Zn at 2.93 Å [cuboctahedron]", "Au3": "2 Zn at 2.77 Å and 10 Au at 2.86 to 3.02 Å [cuboctahedron]", "Zn": "12 Au (4 at 2.77, 4 at 2.88 and 4 at 2.93 Å) [cuboctahedron]"}, "shortest_distances_of_other_pairs_Å": {"Zn–Zn": 3.94}, "lowest_mixture_of_other_formulas": [{"formula": "Au3Zn", "space_group": "Cmce", "share_of_atoms": 0.667, "formation_energy_eV_per_atom": -0.149, "structure_is_from": "the Materials Project"}, {"formula": "Au", "share_of_atoms": 0.333}], "energy_above_that_mixture_meV_per_atom": 10}, "notes_on_the_results": {"notes": ["Learned potentials relaxed some other structures of this formula and put them higher, and DFT didn't calculate them, so one may still be lower. The nearest are in space groups P-62m and R32, and are estimated to lie about 20 and 25 meV per atom higher.", "The relaxed crystal is itself among the listed phases, one from Alexandria.", "No lower state came from starting with parallel spins."]}, "run_times": {"relaxation_and_ground_state": ["The learned potential PET-MAD, first guess at the structure, which DFT may not use (6 atoms): 12 s on 4 vCPUs (AMD EPYC).", "r²SCAN single point, 5 runs (6 atoms): from 8 s (288 k-points, light settings) to 13 s (864 k-points) on 4 vCPUs (AMD EPYC), summing to 55 s.", "r²SCAN relaxation (6 atoms, 378 k-points, 8 steps): 19 s on 4 vCPUs (AMD EPYC).", "r²SCAN relaxation (6 atoms, 864 k-points, 6 steps): 12 s on 16 vCPUs (AMD EPYC).", "r²SCAN single point with band energies (6 atoms, 480 k-points, bands at 358 k-points): 8 s on 16 vCPUs (AMD EPYC).", "r²SCAN single point with density of states (6 atoms, 300 k-points, 2,400-point k-mesh for the density of states): 9 s on 16 vCPUs (AMD EPYC).", "r²SCAN+SOC single point with density of states (6 atoms, 300 k-points, 2,400-point k-mesh for the density of states): 22 s on 16 vCPUs (AMD EPYC).", "Together these used 19 vCPU-minutes."]}}